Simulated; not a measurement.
{"material": "amorphous SiO₂/largely crystalline HfO₂ with an oxide layer of 75% Sr and 25% Te", "family": "dipole layers between amorphous silica and largely crystalline hafnia", "design": {"dopant": "Te", "codopant": "Sr", "share": 75}, "added_cations_1e14_per_cm2": {"Sr": 5.44, "Te": 1.81}, "method": "Learned potentials made this structure. NEP89 quenched the two films, and PET-MAD relaxed them, and then, with every mass set to 25 u, melted the middle of the stack at 5000 K, held it at 3200 K for 4.5 ps, cooled it to 1400 K in 9 ps and then to 100 K, and relaxed it. r²SCAN at 500 eV (PAW, Γ point, dipole correction) then relaxed it for up to 12 steps, towards 0.12 eV/Å. Atoms tagged 0 stayed where the potentials put them, and those tagged 2 moved as one body. The undoped stacks' and crystalline oxides' values were calculated beforehand in the DFT code, with the same PAW files. A threshold shift is the vacuum step of a blank, which is the same stack with a layer of HfO₂, less this stack's.", "check_against_measurements": "This method missed its check: for six elements, differences between mean shifts were 0.32 V off, where 0.25 was allowed and predicting no change gives 0.44. That supports a large change's direction, and not its size. The other quantities are unchecked. Measured with Sr alone, in other stacks: the most negative of five caps of unknown dose (Kirsch et al., Applied Physics Letters, 2008), whose shifts were 0.25 to 0.6 V in size (Sivasubramani et al., VLSI Symposium 2007). No measured shift was compared for Te.", "limits": "There is no silicon channel, gate metal or fixed charge, and the layer was put at the interface by hand. The potentials have no explicit long-range electrostatics. PET-MAD's energies favour large dipoles more than r²SCAN's do, so it probably exaggerates differences between layers. The slab's free faces can set its gap. The melt's height is fixed by an assumed volume for each oxide, which the added thickness mostly repeats.", "note": "This is one small glass. Its step scatters from glass to glass by 0.6 to 1.2 V, depending on the layer, so only the mean of many is a prediction. A state's shares are as the DFT code divides it among the atoms, and another division would give other shares.", "zero_of_the_shifts": "The blank only adds HfO₂ to HfO₂, which should shift nothing, yet its vacuum step lies 0.26 ± 0.05 V from that of the stack with no layer, for an unknown cause. So the zero of these shifts is unsure by about that much, and those from the blank were mostly more negative than the measured ones.", "threshold_shift_of_all_cells_V": {"mean": -1.175, "standard_error": 0.09, "cells": 128, "mean_from_the_stack_with_no_layer": -0.911}, "r2SCAN": {"vacuum_step_hafnia_less_silica_eV": 1.119, "slab_gap_eV": 2.76, "highest_filled_state_shares": {"O": 0.94, "Si": 0.0, "Hf": 0.05, "Sr": 0.0, "Te": 0.0}, "lowest_empty_state_shares": {"O": 0.61, "Si": 0.38, "Hf": 0.0, "Sr": 0.01, "Te": 0.0}, "threshold_shift_V": -2.385, "largest_force_left_eV_per_angstrom": 0.074, "dopants": {"Sr": {"effective_coordination_number": 5.4, "oxygen_bond_angstrom": 2.547, "share_of_its_oxygens_on_Si": 0.67, "share_of_its_oxygens_on_Hf": 0.37}, "Te": {"effective_coordination_number": 3.13, "oxygen_bond_angstrom": 1.905, "share_of_its_oxygens_on_Si": 0.29, "share_of_its_oxygens_on_Hf": 0.29}}, "Si_O_Si_bridges": 42, "oxygens_on_one_Si": 13, "O_O_bonds": 0}, "structure_from_the_learned_potentials": {"cell_angstrom": [10.5, 10.5, 29.0], "elements": "O O Si O O O O O O Si Si O Si Si Si O O O Si O O O Si O O O Si Si O O Si O O O Si O Si O O Si O O O O O Si O Si O Si Si O O Si Si Si O O O O O Si O O O O Si Si O O O O Hf O O Hf Hf O O Hf O O O Hf O O O O O O O O O Hf O O O Hf Hf O O Hf O Hf O O Hf O Hf O Hf O O O Hf O Hf Hf O O O O O Hf Hf O Hf Hf Hf Hf O O O O O O Hf O O O O Hf O O O Sr Sr O Te O O O Sr Sr Sr O Te O O O O Sr", "tags": "011110111000001011111011111000010110111000100010011000110110111011010101211221211111222112112222112221111222212121111222221121121111112211222222111111111111111111", "positions_angstrom": [[4.499, 5.243, 7.923], [1.747, 2.463, 9.726], [2.546, 5.809, 11.558], [4.576, 10.25, 13.994], [2.448, 1.149, 15.763], [5.368, 9.921, 7.753], [7.32, 6.963, 15.556], [1.13, 9.96, 13.696], [9.528, 6.304, 13.202], [0.792, 3.009, 8.574], [7.914, 2.068, 6.3], [8.447, 5.785, 8.433], [2.76, 0.124, 5.559], [0.438, 2.083, 5.789], [7.96, 5.723, 9.973], [2.792, 8.955, 5.146], [3.069, 3.685, 15.268], [0.939, 5.94, 11.242], [3.144, 5.174, 14.507], [8.352, 4.41, 10.864], [0.218, 8.384, 11.788], [0.823, 3.657, 5.404], [3.819, 8.591, 10.872], [6.038, 1.115, 9.759], [4.545, 7.509, 9.696], [8.278, 1.827, 11.004], [1.319, 1.984, 11.316], [3.788, 9.513, 7.947], [1.086, 4.467, 7.855], [6.609, 2.054, 5.294], [2.963, 7.455, 5.977], [2.758, 4.907, 12.908], [4.731, 3.863, 5.669], [5.83, 2.923, 11.561], [4.74, 5.967, 9.448], [4.02, 1.155, 5.141], [3.345, 2.399, 16.243], [5.748, 9.111, 16.35], [8.796, 6.875, 10.756], [8.201, 5.135, 6.976], [9.337, 1.757, 5.546], [6.716, 5.608, 6.407], [0.071, 2.988, 11.689], [8.079, 3.522, 7.004], [2.84, 0.066, 7.178], [6.01, 0.874, 8.169], [3.556, 5.142, 10.334], [5.057, 2.26, 5.827], [9.622, 5.495, 6.206], [9.26, 3.081, 10.734], [6.697, 1.637, 11.212], [3.342, 8.028, 7.454], [1.396, 0.926, 5.099], [5.08, 5.308, 6.394], [1.172, 9.685, 12.092], [7.17, 8.573, 15.616], [7.493, 1.018, 7.49], [0.635, 0.515, 11.304], [2.736, 2.153, 11.971], [1.676, 6.366, 5.993], [6.298, 5.66, 9.957], [5.765, 9.711, 13.03], [9.809, 3.073, 9.216], [4.261, 6.503, 5.596], [3.552, 9.664, 9.538], [1.98, 6.078, 15.21], [0.707, 5.04, 6.343], [10.119, 6.846, 11.826], [0.707, 1.94, 7.371], [4.658, 5.658, 14.568], [5.08, 1.998, 7.44], [3.218, 7.234, 11.741], [9.038, 4.764, 22.362], [5.435, 10.31, 20.257], [0.143, 8.13, 15.289], [3.787, 2.177, 23.468], [7.287, 2.178, 23.47], [0.313, 2.635, 18.265], [5.536, 6.126, 23.842], [2.002, 8.934, 18.507], [1.999, 7.556, 19.97], [7.233, 7.831, 18.249], [0.273, 10.362, 18.127], [8.95, 9.058, 18.506], [0.283, 8.901, 22.086], [9.039, 3.322, 23.892], [3.786, 8.9, 22.083], [6.947, 3.9, 15.151], [6.85, 8.921, 13.961], [3.79, 6.178, 21.884], [6.475, 0.567, 12.413], [9.012, 7.573, 19.984], [7.281, 8.899, 22.084], [9.031, 10.013, 22.369], [7.284, 6.18, 21.884], [9.032, 0.878, 23.842], [1.972, 5.075, 20.298], [0.235, 6.508, 19.77], [5.534, 10.016, 22.372], [7.291, 3.65, 22.076], [2.036, 3.319, 23.885], [0.291, 1.16, 19.725], [5.476, 2.306, 19.685], [4.108, 10.296, 15.978], [7.794, 5.252, 18.066], [0.287, 6.18, 21.882], [5.539, 4.766, 22.361], [5.535, 0.881, 23.848], [0.283, 7.423, 23.472], [9.152, 10.255, 20.192], [3.785, 7.424, 23.472], [2.045, 10.266, 20.09], [9.031, 8.568, 23.896], [5.571, 5.15, 20.173], [9.112, 3.801, 18.614], [5.575, 7.602, 20.084], [7.271, 6.355, 19.758], [0.285, 2.177, 23.466], [2.034, 6.124, 23.838], [3.789, 3.648, 22.074], [2.035, 0.878, 23.839], [0.283, 0.929, 21.883], [8.452, 9.323, 16.275], [7.157, 1.292, 19.784], [7.281, 7.424, 23.473], [9.419, 2.636, 15.702], [1.948, 3.924, 18.685], [2.034, 10.011, 22.367], [5.597, 9.014, 18.657], [3.853, 6.403, 19.769], [3.926, 10.468, 18.054], [9.078, 5.009, 20.264], [2.098, 2.345, 20.043], [3.468, 5.229, 18.182], [3.792, 0.929, 21.885], [2.034, 8.567, 23.895], [3.821, 1.267, 19.72], [7.565, 2.583, 17.749], [7.282, 0.93, 21.886], [0.287, 3.649, 22.072], [5.532, 8.571, 23.901], [2.038, 4.763, 22.361], [9.035, 6.126, 23.84], [5.537, 3.324, 23.887], [0.238, 7.868, 18.154], [6.957, 5.96, 13.437], [4.499, 2.334, 13.471], [3.283, 2.636, 17.814], [1.812, 8.088, 14.575], [2.517, 8.982, 16.164], [2.714, 9.522, 11.725], [8.942, 2.302, 19.969], [5.679, 5.308, 16.828], [0.064, 0.337, 15.72], [4.084, 2.779, 9.887], [0.254, 5.137, 18.193], [7.604, 2.274, 15.852], [5.227, 8.886, 11.753], [3.838, 7.939, 18.305], [7.24, 10.376, 18.421], [4.832, 1.789, 15.902], [9.713, 6.071, 15.877]]}, "structure_after_r2SCAN": {"cell_angstrom": [10.5, 10.5, 29.0], "elements": "O O Si O O O O O O Si Si O Si Si Si O O O Si O O O Si O O O Si Si O O Si O O O Si O Si O O Si O O O O O Si O Si O Si Si O O Si Si Si O O O O O Si O O O O Si Si O O O O Hf O O Hf Hf O O Hf O O O Hf O O O O O O O O O Hf O O O Hf Hf O O Hf O Hf O O Hf O Hf O Hf O O O Hf O Hf Hf O O O O O Hf Hf O Hf Hf Hf Hf O O O O O O Hf O O O O Hf O O O Sr Sr O Te O O O Sr Sr Sr O Te O O O O Sr", "tags": "011110111000001011111011111000010110111000100010011000110110111011010101211221211111222112112222112221111222212121111222221121121111112211222222111111111111111111", "positions_angstrom": [[4.499, 5.243, 7.923], [1.798, 2.548, 9.702], [2.484, 5.913, 11.502], [4.506, 10.492, 13.924], [2.345, 1.448, 15.617], [5.368, 9.921, 7.753], [7.215, 7.182, 15.568], [1.028, 10.163, 13.57], [9.455, 6.504, 13.148], [0.792, 3.009, 8.574], [7.914, 2.068, 6.3], [8.447, 5.785, 8.433], [2.76, 0.124, 5.559], [0.438, 2.083, 5.789], [7.949, 5.769, 9.97], [2.792, 8.955, 5.146], [3.082, 3.981, 15.223], [0.877, 6.032, 11.195], [3.075, 5.452, 14.45], [8.397, 4.474, 10.845], [0.208, 8.502, 11.671], [0.823, 3.657, 5.404], [3.798, 8.68, 10.868], [6.052, 1.149, 9.745], [4.593, 7.579, 9.687], [8.296, 1.894, 11.019], [1.37, 2.076, 11.288], [3.788, 9.513, 7.947], [1.086, 4.467, 7.855], [6.609, 2.054, 5.294], [2.963, 7.455, 5.977], [2.734, 5.054, 12.862], [4.731, 3.863, 5.669], [5.856, 3.025, 11.474], [4.736, 6.033, 9.442], [4.02, 1.155, 5.141], [3.24, 2.661, 16.17], [5.628, 9.375, 16.282], [8.756, 6.971, 10.693], [8.201, 5.135, 6.976], [9.337, 1.757, 5.546], [6.716, 5.608, 6.407], [0.113, 3.063, 11.686], [8.079, 3.522, 7.004], [2.84, 0.066, 7.178], [6.01, 0.874, 8.169], [3.519, 5.232, 10.3], [5.057, 2.26, 5.827], [9.622, 5.495, 6.206], [9.29, 3.136, 10.747], [6.709, 1.718, 11.186], [3.342, 8.028, 7.454], [1.396, 0.926, 5.099], [5.08, 5.308, 6.394], [1.146, 9.812, 11.994], [7.055, 8.791, 15.614], [7.493, 1.018, 7.49], [0.671, 0.622, 11.139], [2.785, 2.262, 11.94], [1.676, 6.366, 5.993], [6.289, 5.68, 9.936], [5.684, 9.87, 13.013], [9.82, 3.066, 9.221], [4.261, 6.503, 5.596], [3.517, 9.7, 9.518], [1.861, 6.329, 15.095], [0.707, 5.04, 6.343], [10.075, 6.98, 11.769], [0.707, 1.94, 7.371], [4.552, 6.03, 14.516], [5.08, 1.998, 7.44], [3.139, 7.341, 11.648], [8.9, 5.163, 22.25], [5.304, 10.701, 20.146], [0.05, 8.4, 15.175], [3.648, 2.576, 23.355], [7.148, 2.577, 23.357], [0.16, 2.987, 18.139], [5.398, 6.525, 23.73], [1.866, 9.294, 18.422], [1.859, 7.94, 19.879], [7.105, 8.204, 18.163], [0.138, 10.716, 18.018], [8.826, 9.422, 18.419], [0.144, 9.3, 21.974], [8.901, 3.721, 23.779], [3.648, 9.299, 21.971], [6.702, 4.018, 14.911], [6.746, 9.06, 13.941], [3.652, 6.577, 21.772], [6.462, 0.67, 12.381], [8.886, 7.956, 19.887], [7.143, 9.298, 21.972], [8.893, 10.412, 22.257], [7.146, 6.579, 21.772], [8.894, 1.277, 23.729], [1.834, 5.458, 20.173], [0.1, 6.877, 19.667], [5.396, 10.415, 22.26], [7.153, 4.049, 21.963], [1.897, 3.718, 23.773], [0.148, 1.53, 19.613], [5.33, 2.677, 19.516], [4.0, 10.553, 15.912], [7.679, 5.623, 17.962], [0.149, 6.58, 21.77], [5.401, 5.165, 22.248], [5.397, 1.28, 23.736], [0.145, 7.822, 23.36], [9.012, 10.646, 20.078], [3.647, 7.823, 23.36], [1.906, 10.657, 19.975], [8.892, 8.967, 23.784], [5.443, 5.524, 20.026], [8.971, 4.164, 18.52], [5.441, 7.98, 20.005], [7.14, 6.734, 19.652], [0.147, 2.576, 23.354], [1.896, 6.523, 23.726], [3.651, 4.047, 21.962], [1.897, 1.276, 23.727], [0.144, 1.328, 21.77], [8.344, 9.583, 16.193], [6.999, 1.65, 19.681], [7.143, 7.823, 23.361], [9.264, 2.848, 15.447], [1.807, 4.28, 18.581], [1.896, 10.41, 22.255], [5.464, 9.365, 18.582], [3.72, 6.76, 19.652], [3.782, 10.788, 17.957], [8.949, 5.39, 20.152], [1.949, 2.732, 19.945], [3.339, 5.551, 18.072], [3.654, 1.328, 21.772], [1.896, 8.966, 23.782], [3.672, 1.638, 19.616], [7.424, 2.996, 17.538], [7.144, 1.329, 21.773], [0.149, 4.048, 21.96], [5.394, 8.97, 23.789], [1.9, 5.162, 22.248], [8.897, 6.525, 23.728], [5.399, 3.723, 23.775], [0.107, 8.214, 18.042], [6.845, 6.283, 13.44], [4.554, 2.614, 13.464], [3.121, 2.927, 17.726], [1.726, 8.347, 14.514], [2.371, 9.289, 16.08], [2.703, 9.63, 11.713], [8.774, 2.676, 19.842], [5.557, 5.377, 16.804], [-0.033, 0.613, 15.591], [4.123, 2.88, 9.856], [0.118, 5.487, 18.09], [7.473, 2.483, 15.705], [5.189, 8.982, 11.754], [3.705, 8.282, 18.214], [7.107, 10.754, 18.295], [4.728, 2.022, 15.877], [9.615, 6.41, 15.883]]}, "run_times": ["melt and quench of 2 cells with the learned potential PET-MAD, 64 runs (162 atoms): 2,706 to 5,179 s each on 4 vCPUs (AMD EPYC, Intel Xeon).", "r²SCAN relaxation, 128 runs (162 atoms): 121 to 1,333 s each on 16 vCPUs (AMD EPYC, Intel Xeon).", "HSE06 single point, 4 runs (162 atoms): 609 to 1,243 s each on 16 vCPUs (AMD EPYC, Intel Xeon)."]}